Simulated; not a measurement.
{"step": "HCl* + O* → OH* + Cl*", "face": "θ-CuAl₂(101)", "about": "Part of a network of reactions for the thermal atomic layer deposition of CuAl2 on itself. The slab was cut from the crystal at rev-vdW-DF2's lattice (a = 6.044, c = 4.870 Å), and is 6.3 Å thick, with its lowest 42% of atoms held and Al and Cu outermost. In rev-vdW-DF2 its surface energy is 20% above that of the lowest face that was tried, (001), at chemical potentials midway between those of the film's equilibria with its two neighbouring solids. In rev-vdW-DF2's tests of this slab with Cl, CO and an adatom, a finer k-mesh than the energies' moved an energy of adsorption by up to 0.03 eV (2.5%), a wider cell (where the site was the same) by 0.01 eV (1.1%), and more held layers by 0.11 eV (10.4%), where the percentages are of those energies' mean size. By rev-vdW-DF2's static energies this ending would take up more Al even at the film's Al-poor limit, so a lone fragment here binds to a face that would probably be partly covered. The film is taken to be this form of the crystal, though it may grow in another, or be amorphous.", "method": "Plane-wave PAW DFT in our DFT code. rev-vdW-DF2 made the structures and vibrations, from starts that learned potentials proposed, and r²SCAN+rVV10, optB88-vdW and RPBE are single points on those structures. optB88-vdW is close kin to rev-vdW-DF2, so their agreement shows little, and RPBE has no dispersion, so it binds large fragments too weakly. A star marks what is adsorbed. Each fragment is alone in its cell on a clean face, where a film that grows is crowded and rough. Energies are electronic, with no zero-point energy unless they say so. The slab is Al48Cu24, with its lowest 30 atoms held, in a cell of 1.41 nm² by 22.5 Å, with a dipole correction. Its k-mesh is 2×2 shifted for structures and 3×3 shifted for energies, which are extrapolated from a Gaussian smearing of 0.2 eV. Each energy had a search for lower electronic states. rev-vdW-DF2's also tested for a magnet, and the other methods have spin only where it found one. Wavenumbers are with the slab held still, so by the reduced mass the stretch of a bond to one of its atoms is too low, by up to about half where that atom is much the lighter. Reactants and products are each at their lowest found, and apart, from runs that aren't among those timed here. Atoms count as bonded within 1.22 times the sum of their covalent radii plus 0.1 Å, and hollows of different stacking aren't told apart.", "search": "The learned potential PET-MAD began 18 scans and 40 guesses with the bonds half made, and refined the lowest, which it also tried at 24 other places. Another learned potential climbed from 32 copies of the lowest tops. DFT tried 3 of the lowest paths, and a lower one may exist. Moves between sites and conformers are taken to be faster than the step. One calculator jumped between all these structures, which is the likely cause of any warning on its trajectory's energy.", "known_errors": ["Against 15 barriers of small molecules on Ru, Rh, Ir and NiAl, derived from measurements (three are those of functionals that match molecular beams, one of them RPBE), the mean absolute error was 0.41 eV (46% of the mean size) in rev-vdW-DF2, 0.50 (55%) in r²SCAN+rVV10, 0.35 (39%) in optB88-vdW and 0.16 (18%) in RPBE. On average rev-vdW-DF2 put the 7 from the gas 0.56 eV (77%) too low, the 5 splittings on the surface 0.29 eV (31%) too low and the 3 recombinations 0.28 eV (22%) too high. In rev-vdW-DF2, 29 differences between them of over 0.2 eV (0.87 on average) were 58% off, and 86% had the right sign. So rev-vdW-DF2 missed our pass mark (0.2 eV and 25%, with differences under 50% off and 85% right in sign). RPBE met it. Trends between faces are barely tested. No measured case had a halogen, a precursor or a large ligand, or was on Mo or a silicide.", "A random 162 steps were searched again on PET-MAD alone, about three times as hard and from another seed. In rev-vdW-DF2 its top was over 0.1 eV lower (about 14% of a typical barrier) in 24, and that much higher in 11. Only 10 of the lower ones were converged saddles that lead to the products, and those were at most 0.5 eV lower.", "As a test of the program alone, VASP made r²SCAN+rVV10 single points on the same structures for 1099 steps of smaller fragments without spin. Its barriers differed from our DFT code's by a mean 0.004 eV (0.6% of their mean size), and by at most 0.03."], "outcome": "The top is a saddle that was converged on DFT's forces, with a negative curvature along its mode. DFT relaxations from its two sides gave the structures before and after it. Those could stop at 0.05 eV/Å, so either may be a shelf and no true minimum.", "top_above_the_reactants_eV": {"rev-vdW-DF2": 0.05, "r²SCAN+rVV10": 0.03, "optB88-vdW": 0.08, "RPBE": 0.16, "range": "0.13 eV, of values near zero (0.05 eV without RPBE)"}, "reaction_energy_eV": {"rev-vdW-DF2": -0.82, "r²SCAN+rVV10": -1.12, "optB88-vdW": -0.72, "RPBE": -1.07, "range": "0.40 eV, 43% of their mean size (0.40 eV without RPBE)", "signs": "agree"}, "rates": {"about": "By transition-state theory, at kT/h over the highest in free energy of the top and the two sides, with no tunnelling, diffusion or count of equivalent paths. Where two fragments meet, a constant is per site, and is to be multiplied by both coverages. The adsorbate's atoms vibrate harmonically on a rigid slab, with imaginary modes and those under 50 cm⁻¹ raised to that, which understates the entropy of what is loosely bound.", "°C": [200, 300, 400], "forward": {"rev-vdW-DF2_zero_point_change_to_the_top_eV": 0.01, "rev-vdW-DF2_prefactor_over_the_top_at_300_°C_per_s": "3.6e+11", "log10_rate_constant_per_s": {"rev-vdW-DF2": [10.9, 11.0, 11.0], "r²SCAN+rVV10": [11.1, 11.2, 11.2], "optB88-vdW": [10.6, 10.7, 10.8], "RPBE": [9.8, 10.0, 10.2], "range": [1.3, 1.2, 1.0], "range_without_RPBE": [0.5, 0.5, 0.4]}}, "backward": {"rev-vdW-DF2_zero_point_change_to_the_top_eV": -0.09, "rev-vdW-DF2_prefactor_over_the_top_at_300_°C_per_s": "1.4e+12", "log10_rate_constant_per_s": {"rev-vdW-DF2": [3.9, 5.3, 6.3], "r²SCAN+rVV10": [0.9, 2.9, 4.2], "optB88-vdW": [4.7, 5.9, 6.8], "RPBE": [0.1, 2.1, 3.6], "range": [4.6, 3.8, 3.2], "range_without_RPBE": [3.8, 3.0, 2.6]}}}, "in_rev-vdW-DF2": {"apart": {"HCl*": "no bond to the slab", "O*": "O to 3 Al", "Cl*": "Cl to 1 Al and 1 Cu", "OH*": "O to 1 Al and 1 Cu"}, "along_the_path": {"before": {"eV_against_the_top_on_the_structures_mesh": -0.03, "parting_Cl1–H2_Å": 1.32, "forming_H2–O3_Å": 1.79, "bonded": "O to 3 Al"}, "top": {"eV_against_the_top_on_the_structures_mesh": 0.0, "parting_Cl1–H2_Å": 1.39, "forming_H2–O3_Å": 1.5, "bonded": "O to 3 Al"}, "after": {"eV_against_the_top_on_the_structures_mesh": -0.48, "parting_Cl1–H2_Å": 2.22, "forming_H2–O3_Å": 0.99, "bonded": "Cl to 1 Al; O to 2 Al"}}, "at_the_top": {"bonds_to_the_slab_Å": {"O3–Al(s)": [1.84, 1.88, 1.97]}, "own_bonds_Å": {"Cl1–H2": 1.39}, "bader_charge_e": -1.83, "bader_charges_e": {"Cl1": -0.51, "H2": 0.41, "O3": -1.73}, "work_function_eV": {"clean": 4.6, "with_it": 4.69}, "largest_move_of_a_slab_atom_Å": 0.43, "wavenumbers_cm-1": "75i 49 108 309 331 486 787 841 1628", "structure_Å": "Cl1 0.00 0.00 2.16; H2 0.15 0.77 1.01; O3 0.17 1.56 -0.27; Al(s) 0.94 0.76 -1.78; Al(s) -1.36 2.57 -0.43; Al(s) 1.54 2.96 -0.06"}}, "run_times": ["a search for a fragment's poses with the learned potential PET-MAD (74 atoms): 106 s on 16 vCPUs (AMD EPYC).", "a search for a step's saddles with the learned potential PET-MAD (75 atoms): 1,074 s on 16 vCPUs (Intel Xeon).", "rev-vdW-DF2 search for a saddle and its ends in our DFT code, with the learned potential PET-MAD choosing the steps (75 atoms): 1,236 s on 16 vCPUs (Intel Xeon).", "rev-vdW-DF2 relaxation of a slab in our DFT code (72 atoms): 53 s on 16 vCPUs (Intel Xeon).", "rev-vdW-DF2 single point on a slab in our DFT code, with a search for lower electronic states, 3 runs (72 to 75 atoms): 18 to 276 s each on 16 vCPUs (AMD EPYC, Intel Xeon).", "r²SCAN+rVV10 single point on a slab in our DFT code, with a search for lower electronic states, 2 runs (72 to 75 atoms): 100 to 152 s each on 16 vCPUs (AMD EPYC, Intel Xeon).", "optB88-vdW single point on a slab in our DFT code, with a search for lower electronic states, 2 runs (72 to 75 atoms): 28 to 83 s each on 16 vCPUs (AMD EPYC, Intel Xeon).", "RPBE single point on a slab in our DFT code, with a search for lower electronic states, 2 runs (72 to 75 atoms): 21 to 80 s each on 16 vCPUs (AMD EPYC, Intel Xeon).", "searches for saddles and their ends with a learned potential, and not DFT (75 atoms): 34 s on one shared H100.", "rev-vdW-DF2 force constants of an adsorbate by finite differences in our DFT code (75 atoms): 174 s on 16 vCPUs (AMD EPYC)."]}